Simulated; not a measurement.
{"material": "Pm-3m TbZn(100) on Pm-3n Nb₃Sn(100)", "family": "joints between two conductors", "design": {"substrate": "Nb3Sn", "film": "TbZn", "fit": 1}, "method": "One abrupt interface between two stoichiometric slabs in vacuum, at 0 K, with the film strained to the substrate. Each crystal was relaxed beforehand in r²SCAN+rVV10 in VASP. The learned potential PET-MAD ranked its faces and endings, and with D3 chose the arrangement, and but for a ferromagnet set the film's thinning and inner displacements and each slab's far face, which DFT holds as they are. r²SCAN+rVV10 in our DFT code (PAW, 480 eV, dipole correction) relaxed up to 6 Å on each side of the interface, and the same atoms of each slab alone, for up to three pairs of endings. The values are those of the pair with the highest work of separation less what its two cuts cost in the potential.", "check_against_measurements": {"summary": "The works were compared with published values for 30 pairs. The 6 pairs of solid elements, whose values rest on estimated surface energies, were 0.27 J/m² off (root mean square), but the 24 of a metal on a carbide, nitride or boride, mostly measured as liquid drops and then raised by 28% (the median by which the solid metals' calculated surface energies exceed their liquids' measured surface tensions), were 1.3 J/m² too high on average, and their differences hardly beat predicting none (1.15 against 1.26 J/m²). The work functions of 41 faces, nearly all of elements, were 0.31 eV off, and 0.11 eV too low on average. Works between other compounds, and the distance, are unchecked. About a fifth of the library was added after this comparison: most of its magnets, ordered alloys and semimetals, every crystal of over 24 atoms, and those with Pr, Nd or a noble gas.", "properties": {"work of separation": {"bar": "missed, with an error in a change of 1.18 J/m², against a bar of 0.45 and 1.44 for predicting no change", "least_change_taken_as_resolved": "1.45 J/m²"}, "contact potential": {"bar": "missed, with an error in a change of 0.41 eV, against a bar of 0.30 and 0.82 for predicting no change", "least_change_taken_as_resolved": "0.45 eV"}}}, "known_limit": "Where our DFT code holds a lanthanide's 4f shell in the core, it uses pslibrary's PAW files with an added f projector. That projector was set by agreement with VASP, so a repeat in VASP isn't wholly independent. Where a line on other endings gives only their values, their warnings weren't printed. Such an ending may have a field, charge in its bands, next to no gap or rearranged atoms, as about half of those in a test of junctions did.", "warnings": ["The 4f electrons of Tb are held in the core, as for a trivalent atom.", "Nothing tests whether the two crystals would react, or whether this interface could be grown. Other faces, endings or oxygen contents can give very different values."], "caution": "Some of these results are doubtful; see the notes after them.", "substrate": {"formula": "Nb3Sn", "space_group": "Pm-3n", "lattice_lengths_A": [5.291, 5.291, 5.291], "face": "(100)", "cells_in_the_ending": 1, "outer_planes_before_relaxing": "Nb, Nb₂Sn at 1.3 Å, Nb at 2.6 Å", "bare_work_function_eV": 3.66}, "film": {"formula": "TbZn", "space_group": "Pm-3m", "lattice_lengths_A": [3.546, 3.546, 3.546], "face": "(100)", "cells_in_the_ending": 1, "outer_planes_before_relaxing": "Zn, Tb at 1.8 Å", "bare_work_function_eV": 4.3}, "fit": "9 cells of TbZn(100) on 4 of Nb₃Sn(100), with [001] along [010], in 112.0 Å² and 152 atoms; the film is strained by −0.5% and −0.5% in the plane and +0.5% along its normal", "values": {"work_of_separation_J_per_m2": 3.1, "shortest_distance_across_A": 2.57, "contact_potential_eV": 0.64}, "standard_errors": {}, "definitions": {"work_of_separation_J_per_m2": "The energy to part the interface into two relaxed slabs, with the film still strained.", "shortest_distance_across_A": "The shortest distance between an atom of the substrate and one of the film.", "contact_potential_eV": "The film's work function less the substrate's, on the bare faces that join."}, "search": ["the learned potential PET-MAD, with D3's dispersion, relaxed 32 placings of 4 pairs of endings, and has a work of separation of 3.12 J/m² for this one", "Nb₃Sn ends, before relaxing and in one cell of its face, in Nb, Nb₂Sn at 1.3 Å, Nb at 2.6 Å", "TbZn ends, before relaxing and in one cell of its face, in Zn, Tb at 1.8 Å", "the potential has no spin, and was given Y in place of Tb"], "other_endings": ["in the same DFT with Nb₃Sn ending in Nb₂Sn, Nb at 1.3 Å, Nb₂Sn at 2.6 Å, which ranks 0.34 J/m² behind: contact potential +0.16 eV and work of separation 2.77 J/m²", "in the same DFT with TbZn ending in Tb, Zn at 1.8 Å, which ranks 0.37 J/m² behind: contact potential −0.51 eV and work of separation 2.73 J/m²"], "bonding": "shortest distance across 2.57 Å (Zn–Sn, the film's atom first); contacts within 1.17 times their covalent radii and 0.7 Å of both atoms' shortest: Zn–Sn 4.5 per nm² at 2.57–2.79 Å, Zn–Nb 28.6 per nm² at 2.59–3.21 Å, Tb–Nb 6.3 per nm² at 3.15–3.51 Å, Tb–Sn 0.9 per nm² at 3.29 Å", "structure": {"cell_A": [[10.582, 0.0, 0.0], [0.0, 10.582, 0.0], [0.0, 0.0, 40.32]], "symbols": "Nb Nb Sn Nb Nb Nb Sn Nb Nb Nb Sn Nb Nb Nb Sn Nb Nb Nb Sn Nb Nb Nb Sn Nb Nb Nb Sn Nb Nb Nb Sn Nb Nb Nb Sn Nb Nb Nb Sn Nb Nb Nb Sn Nb Nb Nb Sn Nb Nb Nb Sn Nb Nb Nb Sn Nb Nb Nb Sn Nb Nb Nb Sn Nb Nb Nb Sn Nb Nb Nb Sn Nb Nb Nb Sn Nb Nb Nb Sn Nb Tb Zn Tb Zn Tb Zn Tb Zn Tb Zn Tb Zn Tb Zn Tb Zn Tb Zn Tb Zn Tb Zn Tb Zn Tb Zn Tb Zn Tb Zn Tb Zn Tb Zn Tb Zn Tb Zn Tb Zn Tb Zn Tb Zn Tb Zn Tb Zn Tb Zn Tb Zn Tb Zn Tb Zn Tb Zn Tb Zn Tb Zn Tb Zn Tb Zn Tb Zn Tb Zn Tb Zn", "substrate_atoms": 80, "positions_from_the_learned_potential_A": [[1.24, 10.57, 7.7], [4.04, 10.57, 7.71], [2.64, 2.64, 7.4], [10.58, 2.64, 8.73], [2.64, 1.32, 10.1], [2.64, 3.97, 10.09], [0.0, 10.58, 10.24], [10.58, 2.64, 11.45], [1.32, 0.0, 12.78], [3.97, 0.0, 12.78], [2.65, 2.65, 12.78], [0.0, 2.64, 14.1], [2.65, 1.33, 15.44], [2.64, 3.97, 15.44], [0.01, 0.01, 15.42], [10.58, 2.65, 16.84], [1.25, 10.57, 18.1], [4.06, 10.58, 18.07], [2.64, 2.63, 18.04], [0.05, 2.58, 19.41], [1.24, 5.28, 7.7], [4.04, 5.28, 7.71], [2.64, 7.93, 7.4], [10.58, 7.93, 8.73], [2.64, 6.61, 10.1], [2.64, 9.26, 10.09], [0.0, 5.29, 10.24], [10.58, 7.93, 11.45], [1.32, 5.29, 12.78], [3.97, 5.29, 12.78], [2.65, 7.94, 12.78], [10.58, 7.94, 14.1], [2.64, 6.63, 15.45], [2.65, 9.26, 15.43], [0.02, 5.28, 15.4], [0.0, 7.93, 16.78], [1.29, 5.32, 18.09], [3.99, 5.31, 18.16], [2.63, 8.01, 18.05], [0.0, 7.89, 19.32], [6.53, 10.57, 7.7], [9.33, 10.57, 7.71], [7.93, 2.64, 7.4], [5.29, 2.64, 8.73], [7.94, 1.32, 10.1], [7.93, 3.97, 10.09], [5.29, 10.58, 10.24], [5.29, 2.64, 11.45], [6.61, 0.0, 12.78], [9.26, 0.0, 12.78], [7.94, 2.65, 12.78], [5.29, 2.65, 14.1], [7.94, 1.33, 15.43], [7.92, 3.97, 15.44], [5.29, 0.01, 15.39], [5.29, 2.64, 16.84], [6.63, 0.01, 17.98], [9.28, 10.58, 18.04], [7.95, 2.6, 18.07], [5.28, 2.71, 19.4], [6.53, 5.28, 7.7], [9.33, 5.28, 7.71], [7.93, 7.93, 7.4], [5.29, 7.93, 8.73], [7.94, 6.61, 10.1], [7.93, 9.26, 10.09], [5.29, 5.29, 10.24], [5.29, 7.93, 11.45], [6.61, 5.29, 12.78], [9.26, 5.29, 12.78], [7.94, 7.94, 12.78], [5.29, 7.94, 14.1], [7.93, 6.61, 15.43], [7.94, 9.27, 15.42], [5.27, 5.29, 15.42], [5.28, 7.95, 16.83], [6.5, 5.34, 18.05], [9.21, 5.31, 17.91], [7.94, 8.0, 18.05], [5.31, 8.01, 19.37], [8.23, 1.95, 32.92], [10.0, 0.19, 31.27], [8.24, 1.96, 29.42], [10.0, 0.19, 27.65], [8.24, 1.96, 25.86], [9.79, 0.05, 23.85], [7.99, 1.75, 21.68], [10.24, 0.11, 20.51], [1.18, 1.95, 32.92], [2.94, 0.19, 31.27], [1.18, 1.96, 29.42], [2.94, 0.19, 27.65], [1.18, 1.96, 25.86], [2.9, 0.22, 24.1], [0.94, 2.14, 22.4], [2.72, 0.9, 20.35], [4.71, 1.95, 32.92], [6.47, 0.19, 31.27], [4.71, 1.96, 29.42], [6.47, 0.19, 27.65], [4.71, 1.96, 25.86], [6.56, 0.15, 23.98], [4.55, 2.05, 22.4], [5.68, 0.16, 20.43], [8.23, 9.01, 32.92], [10.0, 7.25, 31.27], [8.24, 9.01, 29.42], [10.0, 7.25, 27.65], [8.24, 9.01, 25.86], [9.99, 7.4, 24.1], [7.92, 9.07, 21.67], [9.95, 7.14, 21.65], [1.18, 9.01, 32.92], [2.94, 7.25, 31.27], [1.18, 9.01, 29.42], [2.94, 7.25, 27.65], [1.18, 9.01, 25.86], [2.99, 7.29, 24.21], [1.34, 9.14, 22.14], [2.83, 6.88, 20.38], [4.71, 9.01, 32.92], [6.47, 7.25, 31.27], [4.71, 9.01, 29.42], [6.47, 7.25, 27.65], [4.71, 9.01, 25.86], [6.51, 7.25, 24.01], [4.6, 8.91, 22.34], [7.82, 6.58, 20.22], [8.23, 5.48, 32.92], [10.0, 3.72, 31.27], [8.24, 5.48, 29.42], [10.0, 3.72, 27.65], [8.24, 5.48, 25.86], [10.05, 3.68, 24.36], [8.38, 5.16, 22.7], [10.26, 5.01, 20.39], [1.18, 5.48, 32.92], [2.94, 3.72, 31.27], [1.18, 5.48, 29.42], [2.94, 3.72, 27.65], [1.18, 5.48, 25.86], [3.01, 3.72, 24.23], [1.53, 5.51, 22.5], [2.75, 3.83, 20.43], [4.71, 5.48, 32.92], [6.47, 3.72, 31.27], [4.71, 5.48, 29.42], [6.47, 3.72, 27.65], [4.71, 5.48, 25.86], [6.38, 3.67, 24.14], [5.17, 5.43, 21.51], [7.73, 4.12, 20.15]], "relaxed_positions_A": [[1.24, 10.57, 7.7], [4.04, 10.57, 7.71], [2.64, 2.64, 7.4], [10.58, 2.64, 8.73], [2.64, 1.32, 10.1], [2.64, 3.97, 10.09], [0.0, 10.58, 10.24], [10.58, 2.64, 11.45], [1.32, 0.0, 12.78], [3.97, 0.0, 12.78], [2.65, 2.65, 12.78], [-0.0, 2.64, 14.11], [2.62, 1.31, 15.39], [2.63, 3.99, 15.37], [-0.01, -0.02, 15.43], [10.59, 2.63, 16.85], [1.24, 10.61, 18.1], [3.98, 10.53, 17.95], [2.68, 2.67, 17.9], [0.18, 2.3, 19.46], [1.24, 5.28, 7.7], [4.04, 5.28, 7.71], [2.64, 7.93, 7.4], [10.58, 7.93, 8.73], [2.64, 6.61, 10.1], [2.64, 9.26, 10.09], [0.0, 5.29, 10.24], [10.58, 7.93, 11.45], [1.32, 5.29, 12.78], [3.97, 5.29, 12.78], [2.65, 7.94, 12.78], [10.58, 7.91, 14.11], [2.62, 6.62, 15.46], [2.63, 9.24, 15.43], [-0.0, 5.29, 15.47], [-0.06, 7.93, 16.89], [1.25, 5.28, 18.21], [4.01, 5.29, 18.08], [2.56, 7.98, 18.08], [-0.12, 7.52, 19.66], [6.53, 10.57, 7.7], [9.33, 10.57, 7.71], [7.93, 2.64, 7.4], [5.29, 2.64, 8.73], [7.94, 1.32, 10.1], [7.93, 3.97, 10.09], [5.29, 10.58, 10.24], [5.29, 2.64, 11.45], [6.61, 0.0, 12.78], [9.26, 0.0, 12.78], [7.94, 2.65, 12.78], [5.29, 2.65, 14.07], [7.95, 1.33, 15.45], [7.93, 3.96, 15.46], [5.29, 0.01, 15.38], [5.34, 2.64, 16.81], [6.57, 0.05, 18.01], [9.27, 10.53, 18.07], [7.99, 2.6, 18.14], [5.29, 2.6, 19.38], [6.53, 5.28, 7.7], [9.33, 5.28, 7.71], [7.93, 7.93, 7.4], [5.29, 7.93, 8.73], [7.94, 6.61, 10.1], [7.93, 9.26, 10.09], [5.29, 5.29, 10.24], [5.29, 7.93, 11.45], [6.61, 5.29, 12.78], [9.26, 5.29, 12.78], [7.94, 7.94, 12.78], [5.29, 7.94, 14.08], [7.93, 6.61, 15.45], [7.92, 9.26, 15.41], [5.27, 5.3, 15.39], [5.23, 7.96, 16.81], [6.47, 5.29, 18.01], [9.21, 5.35, 18.08], [7.88, 8.02, 18.04], [5.22, 7.94, 19.41], [8.39, 1.91, 32.91], [10.16, 0.16, 31.26], [8.4, 1.92, 29.41], [10.16, 0.16, 27.63], [8.4, 1.92, 25.85], [9.94, -0.05, 23.71], [8.28, 1.97, 21.88], [10.33, -0.17, 20.63], [1.34, 1.91, 32.91], [3.1, 0.16, 31.26], [1.34, 1.92, 29.41], [3.1, 0.16, 27.63], [1.34, 1.92, 25.85], [3.03, 0.08, 23.97], [1.19, 2.05, 22.44], [2.86, 1.29, 20.16], [4.87, 1.91, 32.91], [6.63, 0.16, 31.26], [4.87, 1.92, 29.41], [6.63, 0.16, 27.63], [4.87, 1.92, 25.85], [6.76, 0.18, 23.93], [4.75, 1.95, 22.42], [5.2, -0.03, 20.36], [8.39, 8.97, 32.91], [10.16, 7.21, 31.26], [8.4, 8.97, 29.41], [10.16, 7.21, 27.63], [8.4, 8.97, 25.85], [10.19, 7.25, 24.37], [7.75, 9.26, 21.24], [10.37, 8.34, 22.24], [1.34, 8.97, 32.91], [3.1, 7.21, 31.26], [1.34, 8.97, 29.41], [3.1, 7.21, 27.63], [1.34, 8.97, 25.85], [3.03, 7.25, 24.18], [2.37, 9.22, 21.12], [2.87, 6.53, 20.25], [4.87, 8.97, 32.91], [6.63, 7.21, 31.26], [4.87, 8.97, 29.41], [6.63, 7.21, 27.63], [4.87, 8.97, 25.85], [6.7, 7.18, 24.21], [4.95, 8.71, 22.62], [7.6, 6.61, 20.17], [8.39, 5.44, 32.91], [10.16, 3.68, 31.26], [8.4, 5.45, 29.41], [10.16, 3.68, 27.63], [8.4, 5.45, 25.85], [10.08, 3.69, 24.18], [8.54, 5.68, 22.56], [10.2, 4.61, 20.48], [1.34, 5.44, 32.91], [3.1, 3.68, 31.26], [1.34, 5.45, 29.41], [3.1, 3.68, 27.63], [1.34, 5.45, 25.85], [3.12, 3.78, 24.08], [1.39, 5.67, 22.45], [2.77, 3.85, 20.43], [4.87, 5.44, 32.91], [6.63, 3.68, 31.26], [4.87, 5.45, 29.41], [6.63, 3.68, 27.63], [4.87, 5.45, 25.85], [6.66, 3.68, 24.07], [5.14, 5.35, 21.64], [7.45, 4.13, 20.28]], "largest_force_eV_per_A": 0.061}, "notes_on_the_results": {"warnings": ["The interface has rearranged, moving an atom of Zn in TbZn by 2.1 Å. The work includes that, and another search could end elsewhere."]}, "run_times": ["structure search with the learned potential PET-MAD and D3 (152 atoms): 218 s on 16 vCPUs (AMD EPYC).", "r²SCAN+rVV10 relaxation of a slab in our DFT code, 7 runs (72 to 152 atoms): 89 to 1,288 s each on 16 vCPUs (AMD EPYC, Intel Xeon).", "r²SCAN+rVV10 single point of a slab in our DFT code, 3 runs (152 atoms): 338 to 522 s each on 60 vCPUs (AMD EPYC).", "r²SCAN+rVV10 single point of a slab in our DFT code, 3 runs (72 to 80 atoms): 70 to 116 s each on 16 vCPUs (AMD EPYC, Intel Xeon).", "r²SCAN+rVV10 single point of a slab in our DFT code (72 atoms): 389 s on 16 vCPUs (AMD EPYC)."]}